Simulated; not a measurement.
{"formula": "B", "space_group": "R-3m", "property": "elastic stiffness", "method": {"name": "r²SCAN, from the stresses under strains of about 1% with the atoms relaxed, at 0 K", "program": "dft", "known_error": "In our tests of r²SCAN on semiconductors and insulators without moments, the bulk modulus was typically 6% from the measured one (167 crystals), and the shear modulus 4%, mostly too high (57)."}, "notes": ["The constants are the independent ones, in Voigt's notation, with x along a and y in the plane of a and b.", "The first three moduli are a polycrystal's, as Hill's means of Reuss's and Voigt's bounds, and they give the sound speeds and the Debye temperature. The hydrostatic bulk modulus is a single crystal's, in the limit of zero pressure. The minimum conductivity is Cahill's estimate of what vibrations alone would carry in the same solid fully disordered, at high temperature, and isn't the crystal's.", "An elastically stable crystal can still have unstable vibrations.", "The remaining notes are on the crystal's structure and ground state.", "The gap in r²SCAN is typically 20 to 30% too narrow, by our tests."], "caution": "The crystal's structure or ground state is in some doubt; see the notes after the results.", "values": {"bulk_modulus_GPa": 215, "shear_modulus_GPa": 210, "young_modulus_GPa": 476, "poisson_ratio": 0.13, "elastically_stable": true, "elastic_constants_GPa": {"C11": 464, "C12": 111, "C13": 40.3, "C33": 630, "C44": 222, "C14": 27.6}, "density_g_per_cm3": 2.48, "hydrostatic_bulk_modulus_GPa": 215, "bulk_modulus_bounds_GPa": [215, 216], "shear_modulus_bounds_GPa": [205, 215], "universal_anisotropy_index": 0.25, "bulk_over_shear_modulus": 1.02, "young_moduli_along_x_y_z_GPa": [431, 431, 624], "linear_compressibilities_along_x_y_z_per_TPa": [1.64, 1.64, 1.38], "longitudinal_sound_speed_km_per_s": 14.1, "transverse_sound_speed_km_per_s": 9.2, "mean_sound_speed_km_per_s": 10.1, "debye_temperature_K": 1553, "minimum_lattice_thermal_conductivity_W_per_m_K": 4.8}, "measured": ["The measured bulk modulus is 224 GPa, by x-ray diffraction under pressure, on a single crystal (quoted by Chuvashova et al., Scientific Reports, 2017).", "The measured hardness is 42 GPa, a Vickers hardness (quoted by Zhou et al., arXiv:0912.4942, 2009).", "Crystals usually soften as they warm, so a modulus that is measured at room temperature tends to lie below the true one at 0 K.", "A hardness depends on the load, and on the sample's defects and grain size.", "Measured on B (phase not stated): Debye temperature 1250 K (mean value).", "Measured on B (phase not stated): Debye temperature 1220 K (calorimetric, Debye fit near T = 0.3 theta).", "Measured on B (phase not stated): Poisson's ratio 0.089.", "Measured on B (phase not stated): Young's modulus 441 GPa (approximate).", "Measured on B (phase not stated): Young's modulus 400 GPa (fiber).", "Measured on B (alpha-B, rhombohedral, R-3m): bulk modulus 224 GPa (single crystal, single-crystal XRD under pressure).", "Measured on B (phase not stated): bulk modulus 178 GPa (isothermal).", "Measured on B (β-rhombohedral, R-3m): density 2.34 g/cm³ (grown with N2, under 0.2 wt% N).", "Measured on B (β-rhombohedral, R-3m): density 2.33 g/cm³.", "Measured on B (phase not stated): density 2.34 g/cm³ (at STP).", "Measured on B (phase not stated): longitudinal speed of sound 14.2 km/s (ceramic, ultrasonic velocity).", "Measured on B (phase not stated): longitudinal speed of sound 13.9 km/s.", "Measured on B (β-rhombohedral (R-105), R-3m): shear modulus 203 GPa (sound velocity).", "Measured on B (phase not stated): shear modulus 179.2 GPa.", "Measured on B (phase not stated): shear modulus 201 GPa (ceramic, ultrasonic velocity).", "Measured on B (phase not stated): transverse speed of sound 9 km/s."], "structure": {"cell": {"a": 4.899, "c": 12.514}, "sites": [["B", "18h", 0.1185, 0.8815, 0.3914], ["B", "18h", 0.1371, 0.8629, 0.1424]], "relaxed_in": "r²SCAN", "starting_structure": "a measured one from the Crystallography Open Database"}, "ground_state": {"method": "r²SCAN", "program": "dft", "energy_above_hull_meV_per_atom": 0, "magnetic_order": "none"}, "notes_on_the_results": {"notes": ["The remaining notes are on the crystal's structure and ground state.", "Learned potentials relaxed some other structures of this formula and put them higher, and DFT didn't calculate them, so one may still be lower."]}, "run_times": {"this_property": ["r²SCAN relaxation in a fixed cell for the elastic constants, 4 runs (12 atoms, 6×6×6 k-mesh): from 5 s to 7 s (both of those: 5 steps) on 16 vCPUs (AMD EPYC), summing to 22 s."]}}